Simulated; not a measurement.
{"formula": "Pd8CuZn2", "space_group": "C2/m", "property": "optical response and colour of a metal", "method": {"name": "r²SCAN", "program": "dft", "known_error": "In our tests on 21 metals, its reflectance near 633 nm missed the measured one by 4 percentage points in the median, but by 19 to 28 in copper, TiN and AuAl₂, and in an earlier test by 38 in VN."}, "notes": ["The spectrum is that of independent particles, without local fields or spin–orbit coupling. The free electrons' damping isn't calculated, but taken as 0.1 eV. The transitions between bands are smeared by 0.1 eV, and their lifetimes, which would smooth peaks and dips, are left out.", "A reflectance is a flat surface's at normal incidence, and the colour is that of its mirror reflection in daylight. They and ε are means over polarisations. The film is free-standing and has that mean ε, and the sunlight is AM1.5G. The sphere is far smaller than the wavelength, and a value for a range is a mean over photon energy.", "The lowest plasmon is taken as the first energy at which ε₁ rises through zero with an ε₂ under 2, or under 5 if that zero is sharp."], "values": {"unscreened_plasma_energy_of_free_electrons_eV": 4.0, "least_unscreened_plasma_energy_over_polarisations_eV": 3.56, "polarisation_of_plasmon_and_onset": "in the direction in which the crystal conducts best", "lowest_plasmon_eV": null, "interband_onset_eV": null, "reflectance_percent": {"450 nm": 57, "550 nm": 62, "633 nm": 65, "650 nm": 65}, "permittivity_at_633_nm": {"ε1": -9.9, "ε2": 20}, "interband_ε2": {"0.5 eV": 89, "0.75 eV": 67, "1 eV": 51, "1.25 eV": 35, "1.5 eV": 27, "2 eV": 19, "3 eV": 11, "5 eV": 5.4}, "plasmonic_quality_−ε1/ε2_at_633_nm": 0.5, "colour_CIELAB": {"L*": 83, "a*": 0, "b*": 5, "C*": 5}, "sunlight_absorbed_by_an_opaque_piece_percent": 33, "daylight_through_a_10_nm_film_percent": 25, "width_of_hyperbolic_range_eV": 0.0, "absorption_of_a_small_sphere_in_water_um2_per_um3": {"400 to 700 nm": 18, "700 to 1350 nm": 4.0}, "mean_interband_ε2_from_800_to_2500_nm": 52}, "structure": {"cell": {"a": 13.586, "b": 3.955, "c": 6.175, "beta": 107.99}, "sites": [["Pd", "4i", 0.0978, 0, 0.4568], ["Pd", "4i", 0.1784, 0, 0.9181], ["Pd", "4i", 0.3566, 0, 0.8021], ["Pd", "4i", 0.4556, 0, 0.268], ["Cu", "2a", 0, 0, 0], ["Zn", "4i", 0.2762, 0, 0.353]], "relaxed_in": "r²SCAN", "starting_structure": "a guess, made by putting other elements into a known structure and scaling its cell"}, "ground_state": {"method": "r²SCAN", "program": "dft", "energy_above_hull_meV_per_atom": 22, "magnetic_order": "none"}, "notes_on_the_results": {"notes": ["The free electrons' plasma energy is 4.00 eV (4.5 at 48° from c, 3.9 along b and 3.6 at 30° from a). The plasmon is given for light polarised in the direction in which the crystal conducts best. That polarisation's ε₁ first rises through zero at 7.17 eV, but with an ε₂ of 2.5 that is too damped to count as a plasmon. With such a loss a zero counts only if its width is under a fifth of its energy, and this one's width is 3.80 eV. That polarisation has no plasmon up to 24 eV.", "For light polarised in the direction in which the crystal conducts best, the ε₂ of the transitions between bands is already over 1 at 0.3 eV, the lowest energy that is looked at, so no onset is given.", "At 633 nm, depending on the polarisation, the reflectance runs from 62 to 67%, a contrast of 5 points.", "The absorption of a small sphere of it in water has no strong, clear peak between 0.5 and 5 eV, but rises to 90 μm² per μm³ by 5 eV. The sphere's plasmon needs ε₁ near −3.5 and a small ε₂.", "From 7.15 eV to 7.31 eV, ε₁ is negative for one polarisation and positive for another. But to count as hyperbolic it has to be larger in size than ε₂ in both, and no such range is 0.05 eV wide. Within that stretch it comes nearest at 7.23 eV, where ε is −0.12 + 2.6i along b and 0.10 + 2.6i at 32° from a."]}, "run_times": {"this_property": ["r²SCAN single point with independent-particle optics (11 atoms, 432 k-points, 184 bands, k·p interpolation between the k-points): 85 s on 16 vCPUs (Intel Xeon)."]}}